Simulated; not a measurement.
{"formula": "Ca2W3O8", "space_group": "Cm", "property": "lattice thermal conductivity", "of": {"temperature_K": 300}, "method": {"name": "the phonons' Boltzmann equation with three-phonon, four-phonon and isotope scattering, and wave-like tunnelling between branches, on forces from r²SCAN+U", "program": "The DFT code, phono3py 4.13 and FourPhonon 1.3, with our own scripts for the force constants", "known_error": "In our test of r²SCAN near 300 K on 44 crystals that are bonded in three dimensions, it lay typically 13% above single crystals' measured values and 50% above polycrystals', and one in ten was off by a factor of 2."}, "notes": ["The conductivity is a mean over directions, for the perfect lattice as it is at 0 K, whether or not that survives to this temperature.", "The force constants were fitted to the forces in 142 randomly displaced supercells, with Born charges found by perturbation theory with r²SCAN+U.", "The strongest bonds set the cubic forces' share, which says little of a loosely held atom.", "The carriers' medians are weighted by the heat that each mode carries, and that of the free path needn't be the product of the other two. These medians follow whichever modes still carry the heat, so more scattering can raise them.", "Branches are counted from the lowest at each wavevector.", "The phonons' mesh has 810 wavevectors, and a listed mode's share of the heat is that of all its equivalent wavevectors together. The modes nearest Γ also stand for the longer waves that the mesh misses, so their shares, and those of the lowest frequencies, depend on the mesh.", "Tunnelling between branches is in the conductivity, and is left out of the shares of the heat and of the medians.", "The crystal is taken as perfectly ordered, and any mixing of its elements on one kind of site, as in a solid solution, would usually lower the conductivity, and greatly if their masses differ widely.", "An element's sites are numbered in the order in which the structure lists them.", "Wavevectors q are in the reciprocal axes of the conventional cell.", "The values leave out spin–orbit coupling.", "The remaining notes are on the crystal's structure and ground state.", "A U works against bonds between atoms of Mo or W, and favours moments in their place. There are such bonds in this crystal, whose energy above the hull may therefore be much too high, unless the competing phases have them too.", "In our tests on oxides, the gap in r²SCAN with a U missed measured ones by 0.5 eV on average, and was about as often too wide as too narrow."], "caution": "The crystal's structure or ground state is in some doubt; see the notes after the results.", "values": {"conductivity_W_per_m_K": 11, "conductivity_by_axis_W_per_m_K": {"a": 7.3, "b": 11, "c": 13}, "isotopically_pure_conductivity_W_per_m_K": 11, "conductivity_in_100_nm_grains_W_per_m_K": 5.9, "conductivity_by_axis_within_one_100_nm_grain_W_per_m_K": {"a": 3.7, "b": 6.7, "c": 7.2}, "frequency_below_which_heat_is_carried_in_100_nm_grains_cm-1": {"50%": 76, "90%": 176}, "percent_of_heat_by_the_lowest_three_branches_in_100_nm_grains": 79, "lattice_thermal_diffusivity_mm2_per_s": 4.3, "isochoric_heat_capacity_MJ_per_m3_K": 2.48, "heat_carriers": {"median_free_path_nm": 70, "median_speed_km_per_s": 3.0, "median_lifetime_ps": 20, "percent_of_heat_capacity_that_carries_half_the_heat": 0.9}, "frequency_below_which_heat_is_carried_cm-1": {"50%": 57, "90%": 129}, "percent_of_heat_by_frequency_cm-1": {"0 to 40": 26, "40 to 60": 26, "60 to 80": 19, "80 to 100": 12, "100 to 120": 5, "120 to 140": 3, "140 to 160": 2, "160 to 180": 1, "180 to 200": 1, "over 200": 4}, "percent_of_heat_by_branch": {"1": 25, "2": 33, "3": 30, "4": 3, "5": 2, "6": 1, "7 to 39": 6}, "modes_that_carry_the_most_heat": [{"branch": 3, "at": "q = (0, 0, 1/9)", "equivalent_wavevectors": 2, "frequency_cm-1": 46, "speed_km_per_s": 6.1, "lifetime_ps": 71, "percent_of_heat": 3.2}, {"branch": 3, "at": "q = (1/5, 0, 0)", "equivalent_wavevectors": 2, "frequency_cm-1": 32, "speed_km_per_s": 5.3, "lifetime_ps": 86, "percent_of_heat": 2.3}, {"branch": 3, "at": "q = (0, 1/9, 0)", "equivalent_wavevectors": 2, "frequency_cm-1": 37, "speed_km_per_s": 5.7, "lifetime_ps": 62, "percent_of_heat": 2.1}, {"branch": 2, "at": "q = (1/5, 1/9, 0)", "equivalent_wavevectors": 4, "frequency_cm-1": 29, "speed_km_per_s": 3.3, "lifetime_ps": 98, "percent_of_heat": 1.9}, {"branch": 3, "at": "q = (1/5, 1/9, −1/9)", "equivalent_wavevectors": 4, "frequency_cm-1": 57, "speed_km_per_s": 5.4, "lifetime_ps": 35, "percent_of_heat": 1.9}, {"branch": 3, "at": "q = (0, 1/9, 1/9)", "equivalent_wavevectors": 4, "frequency_cm-1": 57, "speed_km_per_s": 5.4, "lifetime_ps": 33, "percent_of_heat": 1.9}, {"branch": 3, "at": "q = (1/5, 0, −1/9)", "equivalent_wavevectors": 2, "frequency_cm-1": 50, "speed_km_per_s": 5.9, "lifetime_ps": 44, "percent_of_heat": 1.8}, {"branch": 1, "at": "q = (1/5, 0, −1/9)", "equivalent_wavevectors": 2, "frequency_cm-1": 20, "speed_km_per_s": 2.7, "lifetime_ps": 200, "percent_of_heat": 1.7}], "heat_capacity_weighted_anharmonic_linewidth_percent_of_frequency": 1.1, "cubic_forces_at_classical_thermal_displacements_percent_of_harmonic": 13, "four_phonon_percent_of_heat_carrying_phonons_scattering": 3, "tunnelling_percent_of_conductivity": 2}, "structure": {"cell": {"a": 11.528, "b": 5.834, "c": 5.065, "beta": 105.64}, "sites": [["Ca", "2a", 0, 0, 0], ["Ca", "2a", 0.4416, 0, 0.3269], ["W", "2a", 0.714, 0, 0.0996], ["W", "4b", 0.2142, 0.2694, 0.6687], ["O", "2a", 0.1162, 0, 0.7185], ["O", "2a", 0.3082, 0, 0.5777], ["O", "2a", 0.5797, 0, 0.7378], ["O", "2a", 0.8195, 0, 0.5308], ["O", "4b", 0.117, 0.2771, 0.2647], ["O", "4b", 0.3333, 0.2698, 0.0352]], "relaxed_in": "r²SCAN+U (U = 3 eV on W)", "starting_structure": "a calculated one from the Open Quantum Materials Database"}, "ground_state": {"method": "r²SCAN+U", "program": "dft", "energy_above_hull_meV_per_atom": 170, "magnetic_order": "none"}, "notes_on_the_results": {"notes": ["The conductivity would be 3% higher without four-phonon scattering, and unchanged in the relaxation-time approximation.", "Our own correction for the longest sound waves, which phono3py's mesh samples poorly, gives 13% of the conductivity.", "The grains' walls are taken to scatter every phonon. The conductivity in grains includes 0.20 W/(m K) of tunnelling, which was calculated again with the walls' scattering added to the modes' widths. The values by axis within one grain include tunnelling.", "By the fitted force constants, the lowest optical mode at Γ is 136 cm⁻¹, with 60% of its kinetic energy on W (51% on W2), 28% on Ca (24% on Ca1) and 12% on O; and the lowest mode of the waves that double the cell, at the zone-boundary point q = (1, 0, 0), is 44 cm⁻¹, moving the atoms mostly along b, with 84% of its kinetic energy on W (61% on W2 and 23% on W1) and 15% on O. A mode can be low because its atoms are heavy, so these shares needn't show which atom is held most loosely.", "A separate calculation of its harmonic spectrum, by frozen waves, found no imaginary mode at its own wavevectors.", "The remaining notes are on the crystal's structure and ground state.", "The lowest calculated mixture of competing phases rests on the fitted energy of W, with which that metal's compounds are usually off by 0.1 eV for each of its atoms, and seldom by over 0.3. Alloys and other metal-rich compounds of W are left out in r²SCAN+U, and one of them might lower the mixture."]}, "run_times": {"this_property": ["Drawing of randomly displaced supercells: 2 s on 4 vCPUs (AMD EPYC).", "r²SCAN+U single point, 140 runs: from 9 s (39 atoms, 18 k-points) to 40 s (65 atoms, 12 k-points) on 16 vCPUs, summing to 34 min.", "r²SCAN+U single point, 6 runs (39 atoms, 12 k-points): 16 to 20 s each on 4 vCPUs (AMD EPYC), summing to 1.9 min.", "r²SCAN+U DFPT permittivity and Born charges with their ground state (13 atoms, 96 k-points, further k-points of its own for the field's response): 26 s on 16 vCPUs (AMD EPYC).", "phono3py and FourPhonon, phonon Boltzmann transport with three-phonon scattering and randomly sampled four-phonon processes, after a fit of force constants to given forces (13 atoms, 810 three-phonon q-points): 11 min on 16 vCPUs (Intel Xeon).", "Together these used 12 vCPU-hours."]}}